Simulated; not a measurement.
{"formula": "LaTiAlGe2", "space_group": "I-4m2", "property": "plasma frequency and Fermi velocity", "method": {"name": "r²SCAN", "program": "The DFT code and BoltzTraP2 26.3.1", "known_error": "In our tests on 28 metals, its plasma frequencies missed the measured ones by 13% in the median and were mostly too high, most of all in the magnets Fe and FeSn, at 1.7 and 2.6 times the measured."}, "notes": ["BoltzTraP2 interpolated the bands from 187 irreducible k-points. The sums over the Fermi surface are at 300 K, without spin–orbit coupling. The plasma frequency is Drude's, unscreened. All electrons are taken to have one mean free path λ, which isn't calculated. Correlations that make electrons heavier are left out."], "values": {"plasma_frequency_eV": 2.06, "rms_fermi_velocity_1e5_m_per_s": 2.64, "resistivity_times_mean_free_path_1e-16_ohm_m2": 34.2, "lowest_plasma_frequency_eV": 1.91, "highest_plasma_frequency_eV": 2.33, "resistivity_times_mean_free_path_along_best_axis_1e-16_ohm_m2": 29.4, "resistivity_times_mean_free_path_along_worst_axis_1e-16_ohm_m2": 37.2}, "structure": {"cell": {"a": 4.112, "c": 12.02}, "sites": [["La", "2a", 0, 0, 0], ["Ti", "2c", 0, 0.5, 0.25], ["Al", "2d", 0, 0.5, 0.75], ["Ge", "4e", 0, 0, 0.3846]], "relaxed_in": "r²SCAN", "starting_structure": "a calculated one from the Alexandria database"}, "ground_state": {"method": "r²SCAN", "program": "dft", "energy_above_hull_meV_per_atom": 85, "magnetic_order": "none"}, "notes_on_the_results": {"notes": ["The plasma frequency is 1.91 eV in the ab plane and 2.33 along c, with a root mean square of 2.06. On their own k-mesh, these sums have 0.47 states per eV and atom at the Fermi level.", "The resistivity times λ is 37.2 × 10⁻¹⁶ Ω m² in the ab plane and 29.4 along c, with a harmonic mean of 34.2."]}, "run_times": {"this_property": ["r²SCAN single point with band energies, 3 runs (5 atoms, 512 k-points): from 11 s (bands at 87 k-points) to 23 s (bands at 320 k-points) on 4 vCPUs (AMD EPYC), summing to 48 s.", "BoltzTraP2, band interpolation and Boltzmann transport, 2 runs (5 atoms): 4 s (3 bands, 87 irreducible k-points) and 5 s (4 bands, 187 irreducible k-points) on 4 vCPUs (AMD EPYC).", "Together these used 3.8 vCPU-minutes."]}}